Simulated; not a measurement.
{"formula": "Pb2OsO6", "space_group": "P2_1/c", "property": "Bader charges", "method": {"name": "r²SCAN, with Bader's analysis of the density", "program": "our DFT code", "known_error": "In our tests on over 100 crystals, our DFT code's and VASP's mean charges of an element differed by 0.01 e in the median, and by about 0.3 e at most, in perchlorates, where our DFT code's match a calculation with all the electrons."}, "notes": ["A Bader charge is not an oxidation state: in a salt it's usually smaller, and in an alloy it also counts how the atoms share the space.", "Our own script averages the atoms' charges, and gives any maximum of the density on a bond between two like atoms of a non-metal or metalloid to those atoms.", "Electrons between the atoms, as in an electride, count as an atom's unless the density has a maximum there.", "The values leave out spin–orbit coupling."], "caution": "The crystal's structure or ground state is in some doubt; see the notes after the results.", "values": {"mean_charges_e": {"Pb": 1.63, "Os": 2.79, "O": -1.01}, "mean_basin_volumes_Å3": {"Pb": 19.9, "Os": 9.2, "O": 14.7}}, "structure": {"cell": {"a": 5.744, "b": 5.855, "c": 9.589, "beta": 119.63}, "sites": [["Pb", "4e", 0.3119, 0.0723, 0.7749], ["Os", "2a", 0, 0, 0], ["O", "4e", 0.0303, 0.0946, 0.1937], ["O", "4e", 0.224, 0.7449, 0.6015], ["O", "4e", 0.3078, 0.1737, 0.0459]], "relaxed_in": "r²SCAN", "starting_structure": "a calculated one from the Alexandria database"}, "ground_state": {"method": "r²SCAN", "program": "our DFT code", "energy_above_hull_meV_per_atom": 9, "magnetic_order": "none"}, "notes_on_the_results": {"notes": ["The basins leave out 2% of the cell, where the density is under 0.001 electrons per bohr³.", "The remaining notes are on the crystal's structure and ground state.", "The ground state's bands, in r²SCAN, touch or overlap only slightly, and that functional can close a real gap."]}, "run_times": {"this_property": ["Our DFT code, r²SCAN single point with Bader charges (18 atoms, 336 k-points): 30 s on 16 vCPUs (Intel Xeon)."]}}